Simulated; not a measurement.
{"formula": "Rb2TiBr2Cl4", "space_group": "I4/mmm", "property": "spin–orbit splittings at the band edges", "method": {"name": "r²SCAN with spin–orbit coupling", "program": "dft", "known_error": "In our tests on 11 semiconductors with no atom heavier than tellurium, r²SCAN's split-off energies were typically 5% under the measured ones (in Carrier and Wei, arXiv:cond-mat/0403409), while its gaps are usually too narrow, and its spin splittings have had only one test against measurement (Sakano et al., arXiv:1205.3005)."}, "notes": ["The bands, and so the gap, were made self-consistent with spin–orbit coupling, with no atom moved.", "The crystal has an inversion, which with time reversal keeps every level twofold, so no band's spins are split.", "Coordinates of k are in the reciprocal axes of the conventional cell.", "The remaining notes are on the crystal's structure and ground state.", "The gap of a halide in r²SCAN+rVV10 is typically 25 to 35% too narrow, by our tests."], "structure": {"cell": {"a": 7.101, "c": 10.058}, "sites": [["Rb", "4d", 0, 0.5, 0.25], ["Ti", "2a", 0, 0, 0], ["Br", "4e", 0, 0, 0.2507], ["Cl", "8h", 0.2332, 0.2332, 0]], "relaxed_in": "r²SCAN+rVV10", "starting_structure": "a calculated one, made by putting other elements into a structure from the Materials Project or the Crystallography Open Database and relaxing it with the learned potential PET-OMat"}, "values": {"r²SCAN_gap_without_the_coupling_eV": 1.99, "r²SCAN_gap_with_the_coupling_eV": 1.89, "valence_top_at": "Γ", "conduction_bottom_at": "zone-boundary point k = (0.5, 0.5, 0)", "valence_spin_splitting_meV": 0, "valence_spin_splitting_coefficient_α_eV_Å": 0, "conduction_spin_splitting_meV": 0, "conduction_spin_splitting_coefficient_α_eV_Å": 0}, "ground_state": {"method": "r²SCAN+rVV10", "program": "dft", "energy_above_hull_meV_per_atom": 3, "magnetic_order": "none"}, "notes_on_the_results": {"notes": ["Without the coupling, neither edge is a threefold level that lies clear of the other bands, so no split-off energy is given.", "The remaining notes are on the crystal's structure and ground state.", "The crystal's relaxation began in space group Fmmm with 9 atoms in the primitive cell, and ended within 0.03 Å of the higher symmetry of space group I4/mmm."]}, "run_times": {"this_property": ["r²SCAN single point, 2 runs (9 atoms): 7 s (4×4×4 k-mesh) and 16 s (144 k-points) on 4 vCPUs.", "r²SCAN single point with band energies, 2 runs (9 atoms, 4×4×4 k-mesh): 8 s (bands at 12 k-points) and 18 s (bands at 46 k-points) on 4 vCPUs.", "r²SCAN+SOC single point with band energies (9 atoms, 4×4×4 k-mesh, with a search for the band edges over many further k-points): 9 s on 16 vCPUs (Intel Xeon).", "Together these used 5.7 vCPU-minutes."]}}